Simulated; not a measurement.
{"formula": "NpBr4", "space_group": "C2/m", "property": "magnetic ground state among collinear orders", "method": {"name": "r²SCAN+rVV10", "program": "dft", "known_error": "On compounds of Ce, Yb and the actinides in our tests, it told rightly whether a magnet has a net moment or is an antiferromagnet in 29 of 41, and gave moments to 30 of 43 that have no magnetic order."}, "notes": ["The moments are spins alone, and a site's is that within a sphere whose radius is about 0.4 of its atom's shortest bond.", "A label such as Br1 counts that element's sites, in the structure's order.", "The values with spin–orbit coupling rest on a further run, with no atom moved and the spins started along c. All the others leave it out. A small change in an actinide's spin doesn't show that the coupling matters little.", "A partly filled 5f shell has several states in r²SCAN, and a calculation can end in one that is up to 0.1 eV per atom above the lowest, with another gap and another ranking of the magnetic orders.", "The moments on neptunium are the spins alone, without the orbital moment, which opposes the spin and is usually as large or larger. The real moments on neptunium, and their order, may be quite different, or they may vanish.", "r²SCAN puts the filled 5f levels of neptunium too high and the empty ones too low, so the real gap may be much wider than r²SCAN's, as it was by 1.5 to 2 eV in our tests of three dioxides.", "With spin–orbit coupling a gap in r²SCAN+rVV10 is usually too narrow, so it needn't be nearer the real one than the gap without."], "caution": "Some of these results are doubtful; see the notes after them.", "values": {"magnetic_order": "ferromagnetic", "kind_of_order_is_decided_in_this_method": false, "net_moment_μB_per_formula_unit": 3.0, "magnetisation_T": 0.21, "site_moments_μB": {"Np": 2.93, "Br1": -0.05, "Br2": -0.06, "Br3": -0.04}, "with_spin_orbit": {"sizes_of_spin_moments_μB": {"Np": 2.78}, "net_spin_moment_μB_per_formula_unit": 2.88}, "without_it_on_the_same_k_points": {"sizes_of_spin_moments_μB": {"Np": 2.93}, "net_spin_moment_μB_per_formula_unit": 3.0}, "list_of_orders": [{"order": "spins opposed in all of the Np–Np pairs at 4.54 Å, none at 4.57 Å and none at 6.94 Å", "energy_meV_per_magnetic_atom": -17.4}, {"order": "spins opposed in all of the Np–Np pairs at 4.54 Å, none at 4.57 Å and all at 6.94 Å", "energy_meV_per_magnetic_atom": -17.0}, {"order": "spins opposed in all of the Np–Np pairs at 4.54 Å, half at 4.57 Å and none at 6.94 Å", "energy_meV_per_magnetic_atom": -16.5}, {"order": "spins opposed in all of the Np–Np pairs at 4.54 Å, half at 4.57 Å and all at 6.94 Å", "energy_meV_per_magnetic_atom": -16.4}, {"order": "parallel spins", "energy_meV_per_magnetic_atom": 0}]}, "structure": {"cell": {"a": 11.186, "b": 8.754, "c": 6.936, "beta": 98.47}, "sites": [["Np", "4i", 0.1955, 0, 0.4464], ["Br", "4i", 0.0603, 0, 0.7574], ["Br", "4i", 0.3346, 0, 0.1696], ["Br", "8j", 0.1389, 0.3063, 0.3108]], "relaxed_in": "r²SCAN+rVV10", "starting_structure": "a calculated one, made by putting other elements into a structure from the Materials Project or the Crystallography Open Database and relaxing it with the learned potential PET-OMat"}, "ground_state": {"method": "r²SCAN+rVV10", "program": "dft", "energy_above_hull_meV_per_atom": 10}, "notes_on_the_results": {"notes": ["By their coarse meshes of k-points, the list's energies can be several meV off.", "The crystal lies 10 meV per atom above another structure of this formula, one built by analogy with a form of ThBr₄, in space group I4_1/a.", "The magnetic order is undecided, since the lowest states are too close to rank with confidence. One of them has opposed spins and no net moment, and the values are for another.", "This is the lowest state found from 18 collinear starts. The list's distances and energies, per Np, are from rougher runs with fewer k-points, on the structure relaxed from parallel spins. With the two compared states relaxed and with the full k-points, the best other state lies 0.7 meV per Np higher. The list leaves out further states, from −15.7 up.", "The rougher runs and the final ones disagree by far more than their k-points explain, so they probably reached different fillings of the orbitals. So the differences from parallel spins in the list aren't couplings of the spins, and the order is in doubt."]}}